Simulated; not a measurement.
{"formula": "KSrNpO4", "space_group": "I4mm", "property": "refractive index and optical absorption", "method": {"name": "r²SCAN by independent particles, moved to HSE06's gap, without excitons, local fields, phonons or spin–orbit coupling", "program": "dft", "known_error": "We have no test on magnets, and in our tests on 54 other crystals with direct gaps over 1.2 eV, it missed the refractive index measured below the gap by 3% on average."}, "notes": ["Spin–orbit coupling, which is left out, splits a partly filled f shell, and may change the gap and this spectrum markedly.", "The onsets share the error of HSE06's gap. We have no test on such magnets, and in our tests on four magnetic dioxides of actinides HSE06 missed the measured gap by 0.3 eV on average.", "Coordinates of k are in the reciprocal axes of the conventional cell.", "The remaining notes are on the crystal's structure and ground state.", "A partly filled 5f shell has several states in r²SCAN, and a calculation can end in one that is up to 0.1 eV per atom above the lowest, with another gap and another ranking of the magnetic orders.", "The ground state's moments on neptunium are the spins alone, without the orbital moments that spin–orbit coupling brings. The real moments on neptunium, and their order, may be quite different, or they may vanish.", "r²SCAN puts the filled 5f levels of neptunium too high and the empty ones too low, so the real gap may be much wider than r²SCAN's, as it was by 1.5 to 2 eV in our tests of three dioxides.", "With spin–orbit coupling a gap in r²SCAN is usually too narrow, so it needn't be nearer the real one than the gap without.", "r²SCAN can choose the wrong magnetic order, or give one to a crystal that really has none."], "caution": "Some of these results are doubtful; see the notes after them.", "structure": {"cell": {"a": 4.385, "c": 12.613}, "sites": [["K", "2a", 0, 0, 0], ["Sr", "2a", 0, 0, 0.2877], ["Np", "2a", 0, 0, 0.6426], ["O", "2a", 0, 0, 0.4825], ["O", "2a", 0, 0, 0.8011], ["O", "4b", 0, 0.5, 0.1587]], "relaxed_in": "r²SCAN", "starting_structure": "a calculated one from the Alexandria database"}, "values": {"refractive_index_at_long_wavelengths": 1.86, "electronic_permittivity": 3.46, "refractive_index_at_589_nm": 1.9, "refractive_index_at_589_nm_by_polarisation": {"across c": 1.88, "along c": 1.94}, "birefringence_at_long_wavelengths": 0.081, "birefringence_at_589_nm": 0.073, "abbe_number": 27, "onset_of_direct_absorption_at_1_per_μm_eV": 3.28, "onset_above_band_gap_eV": 0.64, "onset_of_direct_absorption_at_10_per_μm_eV": 5.78, "direct_absorption_at_589_nm_per_μm": 0, "efficiency_of_an_ideal_solar_cell_0.5_μm_thick_by_direct_absorption_percent": 1.8}, "ground_state": {"method": "r²SCAN", "program": "dft", "energy_above_hull_meV_per_atom": 47, "magnetic_order": "ferromagnetic", "kind_of_order_is_decided_in_this_method": false}, "notes_on_the_results": {"notes": ["Every transition is moved up by 2.15 eV, which makes the least direct gap 3.25 eV, as in HSE06. The band gap in HSE06 is 2.63 eV, and without phonons nothing is absorbed between the two.", "The transition across r²SCAN's least direct gap, at a point near k = (0.17, 0, 0.95), is weak: its Kane energy 2|p|²/m is 0.01 eV, as a mean over polarisations (0.02 across c and 0.00 along c). No transition at that point up to 3.0 eV higher has a mean Kane energy of 1 eV.", "Some polarisation reaches 1 per μm at 3.25 eV, and at 5.52 eV all of them do, a spread of 2.27 eV. By axis, it is first reached at 3.26 eV across c and 5.19 eV along c.", "Up to 10 eV, the mean ε₂, smoothed by 0.1 eV, has peaks of 0.66 at 4.1 eV, 2.7 at 7.2 eV and 5.7 at 8.8 eV.", "Sunlight (AM1.5G) offers 4.7 mA/cm² above the band gap of 2.63 eV, of which a film 500 nm thick on a mirror, with no reflection at its front, absorbs 0.8 by direct transitions. With only the radiative loss of a perfect absorber with that gap, a film's efficiency would be 1.8%. With so indirect a gap a real film also absorbs with a phonon's help, as silicon does, and could be far more efficient. That is as uncertain as the absorption near the edge.", "The shift exceeds the gap that it corrects, so the strength of the absorption near the edge is uncertain. Where that absorption is strong, the index is uncertain too, even at long wavelengths. In a magnet one shift for all transitions is crude, and those within an ion's own shell, which colour many such crystals, are missing. Its magnetic order, with its orbitals, has less symmetry than the given structure, and so adds to any difference between polarisations. Domains, or warmth, would average that part out. With Np, spin–orbit coupling could lower the edge by anything from almost nothing to about 1.2 eV, and no value from this spectrum is corrected for that. If p, d or f levels of Np form a band edge, spin–orbit coupling mixes them, which can brighten a weak or forbidden transition, though not one that parity forbids, and can shrink the spread between polarisations. r²SCAN misplaces the f levels of Np, so the transitions from or to them are unreliable.", "The order of its spins splits polarisations that the given structure makes alike, so the spread of the onsets is unsure, and the birefringence may owe something to that order.", "The remaining notes are on the crystal's structure and ground state.", "The magnetic order is undecided, since an order that lay near or below parallel spins in rougher runs has no final run on this structure.", "The gap depends on the magnetic order: on the k-points of the final runs in r²SCAN, an order with opposed spins at +1.4 meV per Np has a gap about 0.3 eV wider than the given order's.", "A distortion to a lower symmetry strains the crystal by up to 0.3% and shifts atoms by up to 0.09 Å, which is averaged out in the structure that is given."]}, "run_times": {"this_property": ["HSE06 single point with band energies, 2 runs (7 atoms, 64 k-points, bands at 4 k-points, spin-polarised): 2.1 to 2.7 min each on 16 vCPUs (Intel Xeon).", "PBEsol+U single point, 2 runs (7 atoms, 30 k-points, spin-polarised): 16 to 65 s each on 4 vCPUs (Intel Xeon).", "PBEsol+U search for the lowest filling of the orbitals (7 atoms, 30 k-points, spin-polarised, light settings): 43 s on 4 vCPUs (Intel Xeon).", "r²SCAN single point with independent-particle optics, 2 runs (7 atoms, 288 k-points, spin-polarised): 3.9 min (1 k-point for the optics, 28 empty bands) and 25 min (42 empty bands, k·p interpolation between the k-points) on 4 vCPUs (Intel Xeon).", "Together these used 3.4 vCPU-hours."]}}